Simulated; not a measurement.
{"formula": "Bi10Mo3O24", "space_group": "C2", "property": "lattice thermal conductivity", "of": {"temperature_K": 300}, "method": {"name": "the phonons' Boltzmann equation with three-phonon, four-phonon and isotope scattering, and wave-like tunnelling between branches, on forces from r²SCAN", "program": "The DFT code, phono3py 4.13 and FourPhonon 1.3, with our own scripts for the force constants", "known_error": "In our tests near 300 K, some in PBEsol, crystals that were too anharmonic for this method or had imaginary modes came out at 0.3 to 4 times the measured value."}, "notes": ["The crystal is taken as perfectly ordered, and any mixing of its elements on one kind of site, as in a solid solution, would usually lower the conductivity, and greatly if their masses differ widely.", "An element's sites are numbered in the order in which the structure lists them.", "Wavevectors q are in the reciprocal axes of the conventional cell.", "The vibrations are calculated without spin–orbit coupling, which can shift them with such heavy atoms.", "The remaining notes are on the crystal's structure and ground state.", "With spin–orbit coupling a gap in r²SCAN is usually too narrow, so it needn't be nearer the real one than the gap without."], "caution": "Some of these results are doubtful; see the notes after them.", "structure": {"cell": {"a": 23.734, "b": 5.658, "c": 8.729, "beta": 95.89}, "sites": [["Bi", "4c", 0.0367, 0.0003, 0.324], ["Bi", "4c", 0.0759, 0.5, 0.5907], ["Bi", "4c", 0.1483, 0.4789, 0.2475], ["Bi", "4c", 0.1929, 0.9182, 0.5458], ["Bi", "4c", 0.2397, 0.4764, 0.8126], ["Mo", "2a", 0, 0.5169, 0], ["Mo", "4c", 0.1265, 0.9575, 0.9251], ["O", "2b", 0, 0.2047, 0.5], ["O", "2b", 0, 0.7186, 0.5], ["O", "4c", 0.0102, 0.3472, 0.8353], ["O", "4c", 0.06, 0.6987, 0.0512], ["O", "4c", 0.0757, 0.892, 0.7666], ["O", "4c", 0.1029, 0.2669, 0.405], ["O", "4c", 0.1086, 0.1364, 0.0813], ["O", "4c", 0.1084, 0.7557, 0.4247], ["O", "4c", 0.171, 0.7153, 0.9892], ["O", "4c", 0.1757, 0.1386, 0.8372], ["O", "4c", 0.1757, 0.5725, 0.6438], ["O", "4c", 0.222, 0.7493, 0.3478], ["O", "4c", 0.2231, 0.2642, 0.313]], "relaxed_in": "r²SCAN", "starting_structure": "a calculated one from the Materials Project"}, "values": {"conductivity_W_per_m_K": null}, "ground_state": {"method": "r²SCAN", "program": "dft", "energy_above_hull_meV_per_atom": 0, "magnetic_order": "none"}, "notes_on_the_results": {"notes": ["The conductivity isn't settled, since the calculation gives its phonons a mean width of 10.3% of their frequencies, which is too wide for the method, whose limit is 8%. That width may be the method's error, since the crystal has stiff bonds, with phonons up to 902 cm⁻¹, and where such bonds swing, as in a molecular ion, this method can overstate four-phonon scattering. Without four-phonon scattering, whose calculated rates are unsure once they are so high, the mean width would be 5.8%. The fitted force constants give no imaginary phonon.", "The mesh of phonons is too coarse for it. The solution itself came to 0.70 W/(m K), as a mean over directions. That and the figures below may be far off, and count as no values. In our tests, crystals that were too anharmonic mostly came out at 0.4 to 0.9 times their measured conductivities, but CuI at 4 times. The force constants were fitted to the forces in 142 randomly displaced supercells, with Born charges found by perturbation theory with r²SCAN.", "By direction, the solution came to 0.85 W/(m K) along a, 0.76 along b and 0.49 along c, and its principal values are 0.48, 0.76 and 0.85. The lowest lies 4° from the normal to a and b.", "The heat capacity is 2.14 MJ/(m³ K). In displacements as large as classical thermal motion's, the cubic forces are 15% of the harmonic ones. The strongest bonds set that figure, which says little of a loosely held atom. Over all the modes, most of which carry little heat, the phonons' widths are on average 10.3% of their frequencies, and would be 5.8% without four-phonon scattering. Four-phonon collisions make 28% of the scattering of those that carry the heat.", "Half of the heat is carried by phonons below 30 cm⁻¹, and nine tenths below 434, in a spectrum that reaches 902 and whose widest gap runs from 623 to 739. Half is carried by free paths of over 2.3 nm, in modes that hold 0.54% of the heat capacity. Half is carried by phonons that are faster than 1.6 km/s, and half by those that live longer than 2.1 ps. These medians follow whichever modes still carry the heat, so more scattering can raise them.", "By frequency, in steps of 100 cm⁻¹ from zero, the shares of the heat are 68, 5, 8, 7, 5 and 3%, with 4% above 600. By branch, counted from the lowest at each wavevector, the first 6 carry 20, 22, 15, 2, 1 and 0%, and the other 105 together 39%.", "These are the 8 modes with the largest shares of the heat on this mesh of 126 wavevectors, each with its number of equivalent wavevectors, its frequency, speed and lifetime, and their joint share: branch 3 at q = (1/3, 0, 0), ×2, 18 cm⁻¹, 3.7 km/s, 9.8 ps, 7.2%; branch 1 at q = (1/3, 1/7, 0), ×4, 18 cm⁻¹, 1.8 km/s, 8.6 ps, 5.8%; branch 2 at q = (1/3, 1/7, 0), ×4, 20 cm⁻¹, 2.0 km/s, 5.5 ps, 4.5%; branch 1 at q = (1/3, 0, 0), ×2, 8 cm⁻¹, 1.8 km/s, 22 ps, 3.9%; branch 2 at q = (1/3, 0, 0), ×2, 9 cm⁻¹, 1.9 km/s, 18 ps, 3.4%; branch 1 at q = (0, 1/7, 0), ×2, 16 cm⁻¹, 1.8 km/s, 8.4 ps, 3.3%; branch 3 at q = (0, 1/7, 0), ×2, 28 cm⁻¹, 2.8 km/s, 2.9 ps, 2.9%; branch 2 at q = (0, 1/7, 0), ×2, 17 cm⁻¹, 1.9 km/s, 6.5 ps, 2.8%. The modes nearest Γ also stand for the longer waves that the mesh misses, so their shares, and those of the lowest frequencies, depend on the mesh. The four-phonon rates are sampled at random, so the lifetime and share of a mode that is scattered mostly that way can be far off.", "It would be 12% higher without four-phonon scattering, the same with one isotope of each element, and the same by relaxation times. Tunnelling between modes gives 78% of it, or 0.54 W/(m K), which is left out of the shares of the heat above. In grains of 100 nm, whose walls scatter every phonon, it is 0.69 W/(m K), or 99% as much. Of the heat in those grains, tunnelling aside, half is carried below 31 cm⁻¹ and nine tenths below 452, and the lowest three branches carry 55%. With the bulk crystal's tunnelling, the conductivity within such a grain is 0.84 W/(m K) along a, 0.75 along b and 0.49 along c. Tunnelling isn't calculated again for the mean values without four-phonon scattering, with one isotope of each element and in grains, but is held at 0.54 W/(m K).", "By the fitted force constants, the lowest optical mode at Γ is 42 cm⁻¹, with 90% of its kinetic energy on Bi (33% on Bi1 and 21% on Bi3); and the lowest mode of the waves that double the cell, at q = (1, 0, 1/2), is 18 cm⁻¹, with 52% of its kinetic energy on O (13% on O5 and 13% on O10), 27% on Bi (13% on Bi5) and 21% on Mo (12% on Mo2). Under 40 cm⁻¹ the fit can be off by tens of cm⁻¹, and can hide a weak instability.", "At 300 K its phonons are strongly damped. Heat then also shifts their frequencies, which is left out, and can change the value by a third or more. The widths and the four-phonon share may be too high, and the conductivity too low, since the crystal has stiff bonds, with phonons up to 902 cm⁻¹, and where such bonds swing, as in a molecular ion, this method can overstate four-phonon scattering.", "A separate calculation of its harmonic spectrum, by frozen waves, found no imaginary mode at its own wavevectors.", "The remaining notes are on the crystal's structure and ground state.", "The ground state's band edges weren't searched for again with spin–orbit coupling, so its gap with that may be too wide.", "Without spin–orbit coupling, a wide gap in r²SCAN of an oxide of Bi is typically within about 10% of the measured edge of absorption."]}, "run_times": {"this_property": ["Drawing of randomly displaced supercells: 8 s on 4 vCPUs (AMD EPYC).", "r²SCAN single point, 146 runs: from 12 s (111 atoms, 2 k-points) to 1.9 min (185 atoms, 3 k-points) on 16 vCPUs, summing to 87 min.", "r²SCAN DFPT permittivity and Born charges with their ground state (37 atoms, 25 k-points, further k-points of its own for the field's response): 54 s on 16 vCPUs (AMD EPYC).", "phono3py and FourPhonon, phonon Boltzmann transport with three-phonon scattering and randomly sampled four-phonon processes, after a fit of force constants to given forces (37 atoms, 126 three-phonon q-points): 38 min on 32 vCPUs (AMD EPYC).", "Together these used 44 vCPU-hours."]}}